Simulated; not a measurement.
{"formula": "CsGeCl3", "space_group": "R3m", "property": "relaxed structure and ground state", "method": {"name": "LAK", "program": "VASP 6.6.1", "in_general": "The crystal is relaxed with density functional theory in VASP, a plane-wave PAW code, using LAK, a meta-GGA functional, with spin. DFT starts from a learned potential's guess (PET-MAD or PET-OMat) where that lies near the starting structure, and from the starting structure too where the guess goes far. A few collinear magnetic orders are tried wherever a moment survives, and the relaxation keeps the starting symmetry unless such an order lowers it. All this is at 0 K, for perfectly ordered crystals, without zero-point energy, spin–orbit coupling, a Hubbard U or long-range dispersion forces. VASP gives the energies, forces and stresses, and our own optimiser moves the atoms and the cell, with the stress corrected for the finite cutoff."}, "structure": {"cell": {"a": 7.711, "c": 9.522}, "sites": [["Cs", "3a", 0, 0, 0], ["Ge", "3a", 0, 0, 0.4874], ["Cl", "9b", 0.1515, 0.8485, 0.3524]], "relaxed_in": "LAK", "starting_structure": "a calculated one from the Materials Project", "before_relaxation": {"space_group": "R3m", "cell": {"a": 7.694, "c": 9.535}, "sites": [["Cs", "3a", 0, 0, 0], ["Ge", "3a", 0, 0, 0.4829], ["Cl", "9b", 0.1506, 0.8494, 0.351]]}}, "values": {"volume_Å3_per_atom": 32.69, "density_g_per_cm3": 3.17, "formation_energy_eV_per_atom": -1.609, "band_gap_eV": 2.48, "least_direct_gap_eV": 2.48, "magnetic_order": "none"}, "notes_on_the_results": {"notes": ["Relaxed CsGeCl₃: space group R3m, 5 atoms in the primitive cell, 32.69 Å³ per atom, 3.17 g/cm³", "Neighbours: Cs has 12 Cl (3 at 3.85, 6 at 3.87 and 3 at 3.92 Å) [CsCl₁₂ cuboctahedron]. Ge has 6 Cl (3 at 2.40 and 3 at 3.08 Å) [GeCl₃ trigonal pyramid]. Cl has 2 Ge at 2.40 and 3.08 Å (175° apart) and 4 Cs (1 at 3.85, 2 at 3.87 and 1 at 3.92 Å).", "Formation energy: −1.609 eV per atom, from bcc Cs (space group Im-3m), Ge (space group Fd-3m) and Cl₂ molecules.", "Magnetism: no moments survive from a start with parallel spins.", "Band gap (LAK): 2.48 eV, direct, at the zone-boundary point k = (0, 0, 1.5). Here k is in the reciprocal axes of the conventional cell."]}, "run_times": {"this_calculation": ["VASP, LAK single point, 2 runs (5 atoms): 87 s (32 k-points, spin-polarised, light settings) and 2.0 min (128 k-points) on 4 vCPUs (Intel Xeon).", "The learned potential PET-OMat, finite-difference Hessian to precondition DFT's relaxation (5 atoms): 8 s on 4 vCPUs (Intel Xeon).", "VASP, LAK relaxation (5 atoms, 32 k-points, 4 steps): 4.2 min on 4 vCPUs (Intel Xeon).", "VASP, LAK single point with band energies (5 atoms, 54 k-points, bands at 86 k-points): 7.1 min on 4 vCPUs (Intel Xeon).", "Together these used 59 vCPU-minutes."]}}